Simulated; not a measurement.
{"formula": "KCN", "space_group": "Pmmn", "property": "relaxed structure and ground state", "method": {"name": "vdW-DF-cx", "program": "VASP 6.6.1", "in_general": "The crystal is relaxed with density functional theory in VASP, a plane-wave PAW code, using vdW-DF-cx, a nonlocal van der Waals functional, with spin. DFT starts from a learned potential's guess (PET-MAD or PET-OMat) where that lies near the starting structure, and from the starting structure too where the guess goes far. A few collinear magnetic orders are tried wherever a moment survives, and the relaxation keeps the starting symmetry unless such an order lowers it. All this is at 0 K, for perfectly ordered crystals, without zero-point energy, spin–orbit coupling or a Hubbard U. VASP gives the energies, forces and stresses, and our own optimiser moves the atoms and the cell, with the stress corrected for the finite cutoff.", "caveats": ["At room temperature it is cubic, with its CN ions oriented at random. This is the ordered orthorhombic form that it takes when cold."]}, "values": {"volume_Å3_per_atom": 22.71, "density_g_per_cm3": 1.59, "formation_energy_eV_per_atom": -0.321, "band_gap_eV": 5.18, "least_direct_gap_eV": 5.43, "magnetic_order": "none"}, "structure": {"origin_choice": 2, "cell": {"a": 4.191, "b": 6.112, "c": 5.32}, "sites": [["K", "2a", 0.25, 0.25, 0.2262], ["C", "2b", 0.25, 0.75, 0.3602], ["N", "2b", 0.25, 0.75, 0.1385]], "relaxed_in": "vdW-DF-cx", "starting_structure": "a calculated one from the Materials Cloud three-dimensional crystals database, as copied in the data set Massive Atomic Diversity", "before_relaxation": {"space_group": "Pmmn", "origin_choice": 2, "cell": {"a": 4.145, "b": 6.061, "c": 5.267}, "sites": [["K", "2a", 0.25, 0.25, 0.2275], ["C", "2b", 0.25, 0.75, 0.3602], ["N", "2b", 0.25, 0.75, 0.1366]]}}, "notes_on_the_results": {"notes": ["Relaxed KCN: space group Pmmn, 6 atoms in the primitive cell, 22.71 Å³ per atom, 1.59 g/cm³", "Neighbours: K has 4 N (2 at 2.86 and 2 at 3.09 Å) and 4 C (2 at 3.04 and 2 at 3.14 Å) [2 more C at 3.76 Å]. C has 1 N at 1.18 Å and 4 K (2 at 3.04 and 2 at 3.14 Å). N has 1 C at 1.18 Å and 4 K (2 at 2.86 and 2 at 3.09 Å).", "Formation energy: −0.321 eV per atom, from bcc K (space group Im-3m), graphite (space group P6_3/mmc) and N₂ molecules.", "Magnetism: no moments survive from a start with parallel spins.", "Band gap (vdW-DF-cx): 5.18 eV, indirect, from the zone-boundary point k = (0, 0, 0.5) to Γ. The least direct gap is 5.43 eV, at a point near k = (0, 0, 0.24). Here k is in the reciprocal axes of the conventional cell."]}, "run_times": {"this_calculation": ["VASP, vdW-DF-cx single point, 2 runs (6 atoms): 21 s (36 k-points, spin-polarised, light settings) and 33 s (144 k-points) on 16 vCPUs (Intel Xeon).", "The learned potential PET-OMat, finite-difference Hessian to precondition DFT's relaxation (6 atoms): 7 s on 4 vCPUs (AMD EPYC).", "VASP, vdW-DF-cx relaxation (6 atoms, 36 k-points, 4 steps): 48 s on 16 vCPUs (AMD EPYC).", "VASP, vdW-DF-cx single point with band energies (6 atoms, 72 k-points, bands at 137 k-points): 53 s on 16 vCPUs (Intel Xeon).", "Together these used 42 vCPU-minutes."]}}